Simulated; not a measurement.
{"formula": "Ni2IrCu", "space_group": "Cmmm", "property": "orbital make-up of the electronic states", "method": {"name": "r²SCAN, with Löwdin's projections of the states", "program": "our DFT code", "known_error": "In our tests on 61 crystals, our DFT code and VASP agreed within 0.05 eV on a centre and 1 point on a share nine times in ten, but another choice of orbitals often changes a share by 10 to 60% of itself, and typically moves a centre by 0.1 eV, or by 0.3 for an early metal's d and 0.7 for a metal's p."}, "notes": ["Our DFT code projects the states on free atoms' orbitals, made orthogonal by Löwdin's method, and our own script averages over energy, so counts and shares are approximate.", "A shell's centre is the mean energy of the middle 80% of its filled states, over all its element's atoms, and its marks are the means around their 10% and 90% points. Its count includes its share of the bonds, so a formally empty shell has one too.", "Energies are from the Fermi level, and states are counted down to −12 eV. A shell may have gaps between its marks, so its centre is a mean and needn't be a level. Weight in a distant band can pull a mark far out, and the centre too.", "Densities of states are of both spins, and are converged to about 5%, except beside narrow peaks and in dips. Those at the Fermi level are averaged over about 0.1 eV, so beside a steep edge they take in its tail.", "The rest of the states lies in shells that aren't named, such as most elements' outer s, or in no orbital, as between the atoms. Most metals' empty p shells aren't projected on, so their neighbours' counts and shares take in part of that weight.", "These states are calculated without spin–orbit coupling, which would split Ir 5d.", "The remaining notes are on the crystal's structure and ground state.", "r²SCAN can give a metal moments that are too large, or that the real one lacks, and can choose the wrong order."], "values": {"filled_shells": {"Ni 3d": {"electrons_per_atom": 8.8, "centre_eV": -1.94, "lower_mark_eV": -4.2, "upper_mark_eV": -0.5}, "Ir 5d": {"electrons_per_atom": 8.0, "centre_eV": -3.61, "lower_mark_eV": -6.0, "upper_mark_eV": -0.6}, "Cu 3d": {"electrons_per_atom": 9.7, "centre_eV": -2.7, "lower_mark_eV": -4.3, "upper_mark_eV": -1.1}}, "states_at_the_fermi_level_per_eV_per_atom": 0.97, "mean_states_per_eV_per_atom_in_ranges_from_the_fermi_level": {"−1.5 to 0 eV": 1.82, "−0.3 to 0 eV": 1.18, "0 to 0.3 eV": 0.85, "0 to 1.5 eV": 0.59}, "shares_at_the_fermi_level_percent": {"Ni 3d": 52, "Ir 5d": 32, "Cu 3d": 9, "the rest": 7}, "states_at_the_fermi_level_per_eV_per_atom_of_its_element": {"Ni 3d": 1.0, "Ir 5d": 1.24, "Cu 3d": 0.33}}, "structure": {"cell": {"a": 5.128, "b": 7.179, "c": 2.568}, "sites": [["Ni", "4e", 0.25, 0.25, 0], ["Ir", "2c", 0.5, 0, 0.5], ["Cu", "2d", 0, 0, 0.5]], "relaxed_in": "r²SCAN", "starting_structure": "a calculated one from the Alexandria database"}, "ground_state": {"method": "r²SCAN", "program": "our DFT code", "energy_above_hull_meV_per_atom": 43, "magnetic_order": "ferromagnetic"}, "notes_on_the_results": {"notes": ["Within 1.5 eV of the Fermi level the density of states, per eV and atom and averaged over about 0.1 eV, is highest (2.51) at −0.95 eV. Within 1.5 eV of the Fermi level it is lowest (0.34) at the upper end of that range."]}, "run_times": {"this_property": ["Our DFT code, r²SCAN single point with density of states (4 atoms, 1,134 k-points, 6,400-point k-mesh for the density of states, spin-polarised): 30 s on 16 vCPUs (AMD EPYC)."]}}